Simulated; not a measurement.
{"formula": "PbMoO3(SeO3)", "space_group": "P-1", "property": "elastic stiffness", "method": {"name": "r²SCAN, from the stresses under strains of about 1% with the atoms relaxed, at 0 K", "program": "dft", "known_error": "In our tests of r²SCAN on semiconductors and insulators without moments, the bulk modulus was typically 6% from the measured one (167 crystals), and the shear modulus 4%, mostly too high (57)."}, "notes": ["The constants are the independent ones, in Voigt's notation, with x along a and y in the plane of a and b.", "The first three moduli are a polycrystal's, as Hill's means of Reuss's and Voigt's bounds, and they give the sound speeds and the Debye temperature. The hydrostatic bulk modulus is a single crystal's, in the limit of zero pressure. The minimum conductivity is Cahill's estimate of what vibrations alone would carry in the same solid fully disordered, at high temperature, and isn't the crystal's.", "An elastically stable crystal can still have unstable vibrations.", "The values leave out spin–orbit coupling.", "The remaining notes are on the crystal's structure and ground state.", "The gap in r²SCAN is typically 20 to 30% too narrow, by our tests."], "structure": {"cell": {"a": 6.907, "b": 7.248, "c": 10.938, "alpha": 99.59, "beta": 100.19, "gamma": 90.06}, "sites": [["Pb", "2i", 0.1565, 0.2069, 0.344], ["Pb", "2i", 0.2551, 0.3623, 0.0105], ["Mo", "2i", 0.3402, 0.058, 0.7043], ["Mo", "2i", 0.3357, 0.554, 0.6966], ["Se", "2i", 0.1132, 0.6908, 0.2825], ["Se", "2i", 0.2097, 0.8587, 0.9662], ["O", "2i", 0.0173, 0.1111, 0.692], ["O", "2i", 0.0246, 0.478, 0.6772], ["O", "2i", 0.0296, 0.1761, 0.1079], ["O", "2i", 0.0665, 0.6317, 0.1217], ["O", "2i", 0.2359, 0.7893, 0.676], ["O", "2i", 0.2932, 0.031, 0.8947], ["O", "2i", 0.3151, 0.6592, 0.9012], ["O", "2i", 0.3074, 0.0622, 0.5462], ["O", "2i", 0.3255, 0.4511, 0.5434], ["O", "2i", 0.3612, 0.3161, 0.7701], ["O", "2i", 0.4122, 0.3872, 0.2557], ["O", "2i", 0.415, -0.0015, 0.2595]], "relaxed_in": "r²SCAN", "starting_structure": "a measured one from the Crystallography Open Database"}, "values": {"bulk_modulus_GPa": 48.8, "shear_modulus_GPa": 22.5, "young_modulus_GPa": 58.5, "poisson_ratio": 0.3, "elastically_stable": true, "elastic_constants_GPa": {"C11": 74.6, "C12": 50.2, "C13": 22.4, "C22": 158, "C23": 35.2, "C33": 55.8, "C44": 23.7, "C55": 16.3, "C66": 24.2, "C14": 0.2, "C15": -3.4, "C16": -3.9, "C24": 0.0, "C25": 1.4, "C26": 2.2, "C34": -1.3, "C35": 8.3, "C36": 0.2, "C45": 1.7, "C46": -4.7, "C56": -1.7}, "density_g_per_cm3": 5.98, "hydrostatic_bulk_modulus_GPa": 41.7, "bulk_modulus_bounds_GPa": [41.7, 56.0], "shear_modulus_bounds_GPa": [20.2, 24.9], "universal_anisotropy_index": 1.5, "bulk_over_shear_modulus": 2.17, "young_moduli_along_x_y_z_GPa": [52.7, 115, 40.8], "linear_compressibilities_along_x_y_z_per_TPa": [8.38, 0.3, 15.3], "longitudinal_sound_speed_km_per_s": 3.63, "transverse_sound_speed_km_per_s": 1.94, "mean_sound_speed_km_per_s": 2.17, "debye_temperature_K": 263, "minimum_lattice_thermal_conductivity_W_per_m_K": 0.69}, "measured": ["Measured on PbMoSeO6 (triclinic): density 6.071 g/cm³ (calculated from X-ray cell)."], "ground_state": {"method": "r²SCAN", "program": "dft", "energy_above_hull_meV_per_atom": 0, "magnetic_order": "none"}, "run_times": {"this_property": ["r²SCAN relaxation in a fixed cell for the elastic constants, 13 runs (36 atoms, 40 k-points): from 13 s (1 step) to 2.6 min (8 steps) on 16 vCPUs, summing to 15 min."]}}